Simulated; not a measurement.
{"formula": "Hf3Pd12Au", "space_group": "P4/mmm", "property": "Mössbauer parameters", "of": {"nucleus": "197Au"}, "method": {"name": "r²SCAN", "program": "dft", "known_error": "Those of linear gold(I) were 11 to 38% too small, and those of square-planar gold(III) up to 1.9 mm/s off, most of all where the measured one is near zero."}, "notes": ["Spin–orbit coupling is left out, which can move the gradients at and beside Hf and Au. In our tests it moved some heavy elements' by next to nothing, and Bi's in Bi₂Se₃ by over half."], "values": {"sites": {"Au": {"isomer_shift_mm_per_s": null, "quadrupole_splitting_mm_per_s": 0.34, "Vzz_1e21_V_per_m2": 3.17, "asymmetry": 0, "Vzz_axis": "along c"}}}, "structure": {"cell": {"a": 3.973, "c": 15.973}, "sites": [["Hf", "1a", 0, 0, 0], ["Hf", "2g", 0, 0, 0.2535], ["Pd", "1c", 0.5, 0.5, 0], ["Pd", "1d", 0.5, 0.5, 0.5], ["Pd", "2h", 0.5, 0.5, 0.2473], ["Pd", "4i", 0, 0.5, 0.1237], ["Pd", "4i", 0, 0.5, 0.3707], ["Au", "1b", 0, 0, 0.5]], "relaxed_in": "r²SCAN", "starting_structure": "a guess, made by putting other elements into another crystal's structure, and relaxing or resizing it with learned potentials"}, "ground_state": {"method": "r²SCAN", "program": "dft", "energy_above_hull_meV_per_atom": 0, "magnetic_order": "none"}, "notes_on_the_results": {"notes": ["The parameters are for atoms at rest. Velocities are for the γ ray of 77.3 keV. The splitting has the sign of eQVzz, for the ground level's tabulated quadrupole moment Q of +547 mb (Stone, IAEA, INDC(NDS)-0833, 2021).", "At Au the isomer shift comes out as +1.84 mm/s.", "At Au, a coarser mesh of k-points changes the quadrupole splitting by 0.03 mm/s.", "By Löwdin's projections in the DFT code, Au's d orbitals hold 9.72 electrons, and dxy + dx²−y² − (dxz + dyz)/2 − dz² is −0.01, with z along the axis of Vzz. These counts move charge from anions to cations, so they compare only between sites with like neighbours, and to about 0.03 electron. A positive imbalance makes Vzz more positive, but uneven p orbitals, which aren't counted, often outweigh it.", "The isomer shift is against a source in Pt, from the density at the nucleus by a straight line that is fitted to the measured shifts of 12 sites. It misses those by nearly a fifth of their range, so the shift isn't given as a value."]}, "run_times": {"this_property": ["r²SCAN single point with electric field gradients (16 atoms, 768 k-points): 64 s on 4 vCPUs (Intel Xeon).", "r²SCAN single point with electric field gradients on a coarser k-mesh as a check (16 atoms, 392 k-points): 1.8 min on 4 vCPUs (Intel Xeon).", "r²SCAN single point (16 atoms, 864 k-points): 61 s on 16 vCPUs (Intel Xeon).", "Together these used 28 vCPU-minutes."]}}